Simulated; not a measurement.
{"material": "A free film of monoclinic (P2₁/c) HfO2 with (110) faces, 8 layers of cations thick, at its crystal's own lattice, with 1 × (O added as a peroxide) on each face of the cell", "series": ["A free film of monoclinic (P2₁/c) HfO2 with (110) faces, 8 layers of cations thick, at its crystal's own lattice, with both faces ended alike. What changes is the ending.", "A free film of HfO2 with faces that come from the fluorite cube's {110}, 8 layers of cations thick, at its crystal's own lattice, with 1 × (O added as a peroxide) on each face of the cell. What changes is the phase and its face.", "A free film of a compound in the phase monoclinic (P2₁/c) with (110) faces, 8 layers of cations thick, at its crystal's own lattice, with 1 × (O added as a peroxide) on each face of the cell. What changes is the compound.", "A free film of monoclinic (P2₁/c) HfO2 with (110) faces, 8 layers of cations thick, at its crystal's own lattice, with n × (O added as a peroxide) on each face of the cell. What changes is the number n."], "method": "Plane-wave PAW DFT in VASP 6.6.1, with static nuclei and a 600 eV cutoff, on a neutral periodic film of Hf16O34 with 14 Å of vacuum and a dipole correction. It was cut from the crystal's r²SCAN+rVV10 structure (indexed on a cell of 5.087, 5.183 and 5.249 Å at 90.0°, 99.3° and 90.0°), with a face of 5.249 × 7.262 Å at 96.5°. Energies are on a 2×1 k-mesh that is shifted off Γ. Levels are on a 2×2 one with Γ, which can miss a band's edge, and so are HSE06's energies, as differences from r²SCAN+rVV10's. One-shot HSE06 is HSE06's energy and levels on r²SCAN+rVV10's orbitals, without self-consistency. There is no vibrational energy, substrate or electrode. The learned potential PET-MAD, with an electrostatic term of ours, relaxed 492 arrangements of a face on 2 cuts of the crystal, with the inside held, and then 64 whole films. With its steps, r²SCAN+rVV10 relaxed 3 structures, and this is the lowest that keeps the phase. The others ended +0.07 and +0.13 eV from it. No larger cell was searched, and no other phase unless the film fell into it. Every atom was free, with no symmetry. The other functionals' values are single points on that structure and on its crystal's. By our own marks, a film keeps its phase if at most a twentieth of its middle layers' bonds break, as few are new, and as vectors they lie within 0.42 Å of the crystal's on average. A bond that moves by over 1.2 Å counts as broken.", "known_errors": ["We have no measured energy for this sort of ending.", "The crystals' ionisation energies in HSE06, one-shot or self-consistent, against 9 from photoemission on oxides and GaN: 7% off on average (our mark is 10%), and 3 are too large in size; the changes between them are 71% off (mark 50%), and 24 of 27 go the right way. This missed our marks.", "A search with twice the effort, from another seed, found a lower form, by over 0.02 J/m², in 3 of 34 films with an ending or moved ions that keep their phase. The largest gain was 0.09 J/m², or 8% of their mean surface energy.", "The records give the forms so found, but a film with no such start may have missed as much.", "In PBEsol, Quantum ESPRESSO's energies for each area differ from VASP's by 1.1% on average, in 82 of our bare films.", "On average over the 348 of our bare HfO2 films that had both, one-shot HSE06 differs from self-consistent HSE06 by 0.3% in the energy for each area, +0.05 eV (+0.6%) in the ionisation energy and +0.13 eV (+2.5%) in the gap.", "Another code, our DFT code, with its own PAW files, puts the polar, antipolar and tetragonal crystals' r²SCAN+rVV10 energies over the monoclinic's within 2.1 meV per cation of VASP's, and within 3.5%."], "thickness_at_the_crystal's_density_nm": 1.44, "r²SCAN+rVV10_phase": "Of the 78 bonds that its middle has as cut, it has broken 0, and it has made 0 new. As vectors they lie 0.11 Å from the crystal's. The coordination there is 6.7. So it keeps its phase.", "energies": {"about": "The film's energy over that of its crystal and the gases, for the area of its two faces, so it's their mean. The cell takes up 1 O2, as free molecules at 0 K.", "surface_energy_J_per_m2": {"r²SCAN+rVV10": 1.923, "r²SCAN": 1.74, "PBEsol": 1.563, "LDA": 1.625, "one-shot HSE06": 1.672, "HSE06": 1.665, "spread_as_percent_of_the_main_value": 19}, "the_compound's_usual_phase": "monoclinic (P2₁/c)", "the_film's_energy_over_that_phase's_crystal_and_the_gases_meV_per_cation": {"r²SCAN+rVV10": 568.3, "r²SCAN": 514.0, "PBEsol": 461.8, "LDA": 480.1, "one-shot HSE06": 494.0, "HSE06": 491.9}, "coverage": "2.64 × (O added as a peroxide) per nm²", "energy_of_the_change_from_the_bare_film_eV": {"for": "each (O added as a peroxide)", "r²SCAN+rVV10": 0.054, "r²SCAN": 0.182, "PBEsol": 0.078, "LDA": -0.223, "one-shot HSE06": 0.37, "HSE06": 0.366, "methods_agree_on_the_sign": "no"}}, "r²SCAN+rVV10_stress": {"about": "The film's stress beyond its crystal's, as the mean of its two faces. It's positive where a face would shrink, and x is along the cell's first axis.", "surface_stress_N_per_m": {"xx": -1.35, "yy": 3.11, "xy": -2.01}}, "levels_eV": {"the_top's_vacuum_over_the_bottom's": {"r²SCAN+rVV10": 0.0, "r²SCAN": 0.0, "PBEsol": 0.0, "LDA": 0.0, "HSE06": 0.0}, "about_the_edges": "Against the vacuum beside each face. The film's own edges are its last filled and first empty levels, wherever in the film they lie. The crystal's edges are those of the bulk, placed by the mean potential at the middle layers' cations, so they leave out surface states and confinement.", "the_film's_own_edges": {"r²SCAN+rVV10": {"top": {"ionisation_energy": 6.37, "electron_affinity": 2.27}, "bottom": {"ionisation_energy": 6.37, "electron_affinity": 2.28}, "gap": 4.09}, "one-shot HSE06": {"top": {"ionisation_energy": 7.23, "electron_affinity": 1.71}, "bottom": {"ionisation_energy": 7.23, "electron_affinity": 1.71}, "gap": 5.52}, "HSE06": {"top": {"ionisation_energy": 7.17, "electron_affinity": 1.79}, "bottom": {"ionisation_energy": 7.18, "electron_affinity": 1.8}, "gap": 5.38}}, "the_crystal's_edges": {"r²SCAN+rVV10": {"top": {"ionisation_energy": 6.62, "electron_affinity": 2.06}, "bottom": {"ionisation_energy": 6.62, "electron_affinity": 2.07}, "gap": 4.56}, "one-shot HSE06": {"top": {"ionisation_energy": 7.35, "electron_affinity": 1.6}, "bottom": {"ionisation_energy": 7.36, "electron_affinity": 1.6}, "gap": 5.75}, "HSE06": {"top": {"ionisation_energy": 7.3, "electron_affinity": 1.65}, "bottom": {"ionisation_energy": 7.31, "electron_affinity": 1.65}, "gap": 5.65}}, "change_in_the_crystal's_ionisation_energy_from_the_bare_film_as_the_faces'_mean": {"r²SCAN+rVV10": 0.43, "one-shot HSE06": 0.43, "HSE06": 0.46, "methods_agree_on_the_sign": "yes"}, "a_triplet's_energy_over_this_state_in_r²SCAN+rVV10": "about 3.5. "}, "r²SCAN+rVV10_structure": {"about": "Coordinations are Hoppe's effective ones, with their weighted bond lengths. An anion's charge is Bader's, with its hydrogens'. A face's anions are those down to 1.2 Å under its outer layer of cations.", "space_group_within_0.05_A": "P-1", "its_cut_leaves_two_like_faces": true, "the_crystal": {"coordination": 6.8, "bond_A": 2.125, "bader_charge_e": 2.65, "anions": ["4 O on 3 cations at 2.08 Å, -1.30 e", "4 O on 4 cations at 2.19 Å, -1.35 e"]}, "layers_of_cations_from_the_top": {"coordination": [5.7, 6.9, 6.7, 6.7, 6.7, 6.7, 6.9, 5.7], "bond_A": [2.087, 2.14, 2.118, 2.121, 2.121, 2.118, 2.14, 2.087], "bader_charge_e": [2.6, 2.65, 2.65, 2.65, 2.65, 2.65, 2.65, 2.6]}, "spacings_between_them_A": [1.231, 2.252, 1.441, 2.153, 1.441, 2.252, 1.23], "their_changes_from_the_crystal's_percent": [-18.2, 7.1, -4.2, 2.4, -4.2, 7.2, -18.2], "each_face's_anions_and_any_foreign_ones_inside": {"top": ["4 O on 3 cations at 2.11 Å, -1.30 e", "2 O of a peroxide on 2 cations at 2.20 Å, -0.69 e"], "bottom": ["4 O on 3 cations at 2.11 Å, -1.30 e", "2 O of a peroxide on 2 cations at 2.20 Å, -0.69 e"]}, "cell_A": [[5.249, 0.0, 0.0], [-0.822, 7.215, 0.0], [0.0, 0.0, 27.7]], "fractional_positions": {"O": "0.4350 0.4157 0.7472; 0.4600 0.6185 0.7400; 0.9591 0.5090 0.7283; 0.9092 0.9786 0.7280; 0.3777 0.0207 0.7147; 0.7852 0.2494 0.6759; 0.2809 0.3315 0.6602; 0.8772 0.7417 0.6578; 0.3761 0.7365 0.6552; 0.4623 0.0394 0.6043; 0.9679 0.0486 0.6041; 0.6092 0.4458 0.6007; 0.1182 0.5283 0.5784; 0.8207 0.7675 0.5523; 0.3354 0.8544 0.5303; 0.9766 0.2473 0.5266; 0.4781 0.2567 0.5247; 0.5476 0.5548 0.4753; 0.0490 0.5642 0.4735; 0.6902 0.9571 0.4698; 0.2050 0.0440 0.4478; 0.9074 0.2832 0.4216; 0.4166 0.3657 0.3993; 0.0578 0.7629 0.3959; 0.5633 0.7721 0.3957; 0.6496 0.0750 0.3448; 0.1485 0.0699 0.3422; 0.7446 0.4800 0.3398; 0.2402 0.5621 0.3241; 0.6477 0.7909 0.2853; 0.1162 0.8329 0.2720; 0.0663 0.3026 0.2717; 0.5655 0.1931 0.2600; 0.5905 0.3958 0.2528", "Hf": "0.1027 0.2494 0.7191; 0.1396 0.7665 0.7141; 0.6295 0.4938 0.6769; 0.6614 0.9778 0.6675; 0.1563 0.8059 0.5942; 0.2517 0.2788 0.5876; 0.6968 0.0193 0.5420; 0.7809 0.4909 0.5358; 0.2448 0.3205 0.4642; 0.3288 0.7921 0.4581; 0.7740 0.5327 0.4124; 0.8693 0.0056 0.4058; 0.3642 0.8337 0.3326; 0.3960 0.3177 0.3231; 0.8860 0.0450 0.2859; 0.9228 0.5622 0.2809"}}, "run_times": ["a crystal's r²SCAN+rVV10 relaxation in VASP, with steps from PET-MAD (12 atoms): 473 s on 16 vCPUs (AMD EPYC).", "a search of the faces with the learned potential PET-MAD, 7 runs (48 to 50 atoms): 122 to 252 s each on 16 vCPUs (AMD EPYC, Intel Xeon).", "a film's r²SCAN+rVV10 relaxation in VASP, with steps from PET-MAD, 4 runs (48 to 50 atoms): 407 to 546 s each on 16 vCPUs (AMD EPYC, Intel Xeon).", "relaxations with the learned potential PET-MAD, 4 runs (48 to 50 atoms): 19 to 36 s each on 8 vCPUs (AMD EPYC, Intel Xeon).", "a film's single points in VASP, in r²SCAN+rVV10, r²SCAN, PBEsol and the LDA, with Bader's charges by critic2, 2 runs (48 to 50 atoms): 533 to 893 s each on 16 vCPUs (AMD EPYC).", "a film's r²SCAN+rVV10 single point in VASP, as a triplet (50 atoms): 650 s on 16 vCPUs (AMD EPYC).", "a film's one-shot HSE06 single point in VASP, after one in r²SCAN+rVV10, 2 runs (48 to 50 atoms): 683 to 723 s each on 16 vCPUs (AMD EPYC).", "a film's HSE06 single point in VASP, after one in r²SCAN+rVV10, 2 runs (48 to 50 atoms): 2,405 to 5,128 s each on 32 vCPUs (Intel Xeon).", "a crystal's single points in VASP, in r²SCAN+rVV10, r²SCAN, PBEsol and the LDA, with Bader's charges by critic2 (12 atoms): 161 s on 8 vCPUs (AMD EPYC).", "a crystal's one-shot HSE06 single point in VASP, after one in r²SCAN+rVV10, 2 runs (12 atoms): 135 to 168 s each on 8 vCPUs (AMD EPYC).", "a crystal's HSE06 single point in VASP, after one in r²SCAN+rVV10, 2 runs (12 atoms): 583 to 1,142 s each on 32 vCPUs (AMD EPYC).", "a crystal's single points in VASP, in r²SCAN+rVV10, r²SCAN, PBEsol and the LDA, with Bader's charges by critic2 (12 atoms): 176 s on 16 vCPUs (AMD EPYC).", "a molecule's r²SCAN+rVV10 relaxation in VASP, with steps from PET-MAD, and its single points in the other functionals (2 atoms): 832 s on 16 vCPUs (AMD EPYC)."]}